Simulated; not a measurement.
{"formula": "KAsTeO6", "space_group": "P312", "property": "band gap", "method": {"name": "HSE06, without phonons or spin–orbit coupling, but for the values that name the coupling", "program": "dft", "known_error": "In our tests on crystals other than halides to which it gave 4 to 6 eV, HSE06 missed 14 measured band gaps by 0.4 eV on average, nearly always too narrow, and 28 edges of absorption by as much, either way."}, "notes": ["HSE06's band edges were sought on its k-mesh, at points where the ground state's bands lie at or near their edges, and where its own levels pointed to a narrower gap. So a place that symmetry doesn't fix is usually taken from those bands, and is only rough.", "The change that spin–orbit coupling makes to the gap is from HSE06 made self-consistent with it.", "Coordinates of k are in the reciprocal axes of the conventional cell."], "values": {"band_gap_eV": 4.92, "gap_type": "indirect", "valence_top_at": "near k = (0.5, −0.25, 0.33)", "conduction_bottom_at": "Γ", "least_direct_gap_eV": 5.11, "least_direct_gap_at": "Γ", "band_gap_with_spin_orbit_eV": 4.92, "least_direct_gap_with_spin_orbit_eV": 5.11}, "structure": {"cell": {"a": 5.017, "c": 6.048}, "sites": [["K", "1a", 0, 0, 0], ["As", "1d", "1/3", "2/3", 0.5], ["Te", "1f", "2/3", "1/3", 0.5], ["O", "6l", 0.0132, 0.3881, 0.6758]], "relaxed_in": "r²SCAN", "starting_structure": "a calculated one from the Alexandria database"}, "ground_state": {"method": "r²SCAN", "program": "dft", "energy_above_hull_meV_per_atom": 0, "band_gap_eV": 3.77, "band_gap_with_spin_orbit_eV": 3.78, "magnetic_order": "none"}, "run_times": {"this_property": ["HSE06 single point with band energies, 2 runs (9 atoms, 48 k-points): 9 s (bands at 1 k-point) and 14 s (bands at 3 k-points) on 16 vCPUs (AMD EPYC).", "HSE06+SOC single point with band energies (9 atoms, 48 k-points, bands at 1 k-point): 49 s on 16 vCPUs (AMD EPYC).", "Together these used 19 vCPU-minutes."]}}